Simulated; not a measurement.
{"formula": "AgGaTeSe", "space_group": "I2_12_12_1", "property": "surface energy and band edges", "of": {"face": "(1 1 0)", "terminations": ["Se, with AgGa at 0.16 Å beneath it as cut", "AgGaTe2, with Se at 2.02 Å beneath it as cut"]}, "method": {"name": "r²SCAN+rVV10 on a slab, with HSE06 for the band edges that are marked so", "program": "dft", "known_error": "In our tests on ten faces, ionisation energies were on average 0.4 eV off in HSE06 and 0.8 in r²SCAN, and up to 1.1 and 1.7 too low (MgO), and seven faces' affinities 0.3 and 0.4 eV off on average, and up to 0.9 and 1.2; the surface energy is untested."}, "notes": ["The cut breaks 2.0 Ag–Se (2.67 Å), 2.0 Ag–Te (2.76 Å), 2.0 Ga–Se (2.44 Å) and 2.0 Ga–Te (2.60 Å) bonds per nm², for the two new faces together.", "The slab's two sides differ, so its energy and stress are their means, and any pair of numbers is in the order of the terminations.", "The slab is bare and stoichiometric. A learned potential (PET-OMat) chose its cut and starting positions, from which r²SCAN+rVV10 relaxed it, with its middle held. A reconstruction may have been missed.", "The remaining notes are on the crystal's structure and ground state.", "r²SCAN+rVV10 puts Cu's and Ag's filled d levels too high, so such a compound's gap is typically 0.6 to 1.1 eV too narrow, and can close.", "With spin–orbit coupling a gap in r²SCAN+rVV10 is usually too narrow, so it needn't be nearer the real one than the gap without."], "values": {"mean_surface_energy_J_per_m2": 0.42, "ionisation_energy_eV": [5.5, 5.38], "electron_affinity_eV": [4.69, 4.57], "ionisation_energy_hse06_eV": [5.79, 5.69], "electron_affinity_hse06_eV": [4.46, 4.37], "mean_tensile_surface_stress_averaged_over_directions_N_per_m": 0.7, "outer_atoms_move_out_from_slab_middle_A": [{"Se": 0.33}, {"Te": {"least": 0.06, "greatest": 0.59}, "Ag": -0.69, "Ga": -0.63}]}, "structure": {"cell": {"a": 6.056, "b": 6.284, "c": 11.436}, "sites": [["Ag", "4c", 0, 0.25, 0.1086], ["Ga", "4c", 0, 0.25, 0.6192], ["Te", "4a", 0.7381, 0, 0.25], ["Se", "4b", 0.25, 0.9623, 0]], "relaxed_in": "r²SCAN+rVV10", "starting_structure": "a calculated one from the Materials Project", "slab": {"atoms": 40, "thickness_A": 21.8, "surface_cell": {"a": 7.19, "b": 7.19, "gamma": 105.3}}}, "ground_state": {"method": "r²SCAN+rVV10", "program": "dft", "energy_above_hull_meV_per_atom": 15, "magnetic_order": "none"}, "notes_on_the_results": {"notes": ["The values leave out spin–orbit coupling, which takes the crystal's gap from 0.81 to 0.67 eV, and can move both band edges."]}, "run_times": {"this_property": ["The learned potential PET-OMat, first guess at the structure, which DFT may not use (8 atoms): 9 s on 4 vCPUs (Intel Xeon).", "The learned potential PET-OMat, screening and relaxations of candidate slabs, 3 runs (at most 128 atoms): from 42 s (1 face) to 4.7 min (14 faces) on 16 vCPUs, summing to 7.2 min.", "r²SCAN+rVV10 single point, 10 runs (cell with vacuum): from 22 s (24 atoms, 9 k-points) to 2.2 min (40 atoms, 16 k-points) on 16 vCPUs, summing to 8.6 min.", "r²SCAN+rVV10 single point, 5 runs: from 24 s (8 atoms, 128 k-points) to 2.1 min (24 atoms, 20 k-points, cell with vacuum) on 4 vCPUs, summing to 5.6 min.", "r²SCAN+rVV10 relaxation in a fixed cell (24 atoms, 16 k-points, cell with vacuum, 7 steps): 3.1 min on 4 vCPUs (AMD EPYC).", "r²SCAN+rVV10 relaxation in a fixed cell, 4 runs (16 k-points, cell with vacuum): from 81 s (32 atoms, 5 steps) to 4.2 min (40 atoms, 7 steps) on 16 vCPUs (Intel Xeon), summing to 8.9 min.", "r²SCAN+rVV10 relaxation in a fixed cell (24 atoms, 16 k-points, cell with vacuum, 6 steps): 5 s on one H100 GPU.", "r²SCAN+rVV10 single point with band energies, 3 runs (bands at 20 k-points, cell with vacuum): from 93 s to 3.3 min (both of those: 32 atoms, 20 k-points) on 16 vCPUs (Intel Xeon), summing to 7.7 min.", "r²SCAN+rVV10 single point with band energies, 2 runs (8 atoms, bands at 1 k-point): 19 s (75 k-points) and 30 s (5×5×5 k-mesh) on 4 vCPUs (Intel Xeon).", "HSE06 single point with band energies (8 atoms, 75 k-points, bands at 3 k-points): 43 s on 16 vCPUs (AMD EPYC).", "HSE06 single point, 3 runs (24 atoms, 9 k-points, cell with vacuum): 76 s to 3.1 min each on 16 vCPUs (Intel Xeon), summing to 6.4 min.", "Together these used 11 vCPU-hours and 5 s of an H100.", "These runs were for 3 cuts of its faces together."]}}